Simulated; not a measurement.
{"formula": "PdPt8B5", "space_group": "C2/m", "property": "optical response and colour of a metal", "method": {"name": "r²SCAN", "program": "dft", "known_error": "In our tests on 21 metals, its reflectance near 633 nm missed the measured one by 4 percentage points in the median, but by 19 to 28 in copper, TiN and AuAl₂, and in an earlier test by 38 in VN."}, "notes": ["The spectrum is that of independent particles, without local fields or spin–orbit coupling. The free electrons' damping isn't calculated, but taken as 0.1 eV. The transitions between bands are smeared by 0.1 eV, and their lifetimes, which would smooth peaks and dips, are left out.", "A reflectance is a flat surface's at normal incidence, and the colour is that of its mirror reflection in daylight. They and ε are means over polarisations. The film is free-standing and has that mean ε, and the sunlight is AM1.5G. The sphere is far smaller than the wavelength, and a value for a range is a mean over photon energy.", "The lowest plasmon is taken as the first energy at which ε₁ rises through zero with an ε₂ under 2, or under 5 if that zero is sharp. The strongest peak of energy loss can lie far higher. Over 8 eV ε₁ often grazes zero, so the plasmon can be many eV wide, and another zero could have counted. Its energy hasn't been tested against measurement."], "structure": {"cell": {"a": 17.364, "b": 3.387, "c": 6.407, "beta": 107.21}, "sites": [["Pd", "2a", 0, 0, 0], ["Pt", "4i", 0.0719, 0, 0.6657], ["Pt", "4i", 0.2562, 0, 0.3345], ["Pt", "4i", 0.3313, 0, 0.0009], ["Pt", "4i", 0.4086, 0, 0.6704], ["B", "2d", 0, 0.5, 0.5], ["B", "4i", 0.1286, 0, 0.1924], ["B", "4i", 0.196, 0, 0.7779]], "relaxed_in": "r²SCAN", "starting_structure": "a calculated one from the Alexandria database"}, "values": {"unscreened_plasma_energy_of_free_electrons_eV": 3.78, "least_unscreened_plasma_energy_over_polarisations_eV": 3.38, "polarisation_of_plasmon_and_onset": "in the direction in which the crystal conducts best", "lowest_plasmon_eV": 22.53, "interband_onset_eV": null, "reflectance_percent": {"450 nm": 46, "550 nm": 47, "633 nm": 49, "650 nm": 50}, "permittivity_at_633_nm": {"ε1": 1.9, "ε2": 17}, "interband_ε2": {"0.5 eV": 69, "0.75 eV": 55, "1 eV": 38, "1.25 eV": 28, "1.5 eV": 24, "2 eV": 17, "3 eV": 15, "5 eV": 12}, "colour_CIELAB": {"L*": 74, "a*": 2, "b*": 1, "C*": 2}, "sunlight_absorbed_by_an_opaque_piece_percent": 44, "daylight_through_a_10_nm_film_percent": 28, "width_of_hyperbolic_range_eV": 0.0, "absorption_of_a_small_sphere_in_water_um2_per_um3": {"400 to 700 nm": 14, "700 to 1350 nm": 5.6}, "mean_interband_ε2_from_800_to_2500_nm": 41}, "ground_state": {"method": "r²SCAN", "program": "dft", "energy_above_hull_meV_per_atom": 70, "magnetic_order": "none"}, "notes_on_the_results": {"notes": ["The free electrons' plasma energy is 3.78 eV (4.1 at 12° from a, 3.8 along b and 3.4 at 29° from c). The plasmon is given for light polarised in the direction in which the crystal conducts best. That polarisation's ε₁ first rises through zero at 1.94 eV, but with an ε₂ of 16 that is too damped to count as a plasmon. The lowest zero that is sharp, or has little loss, is the plasmon at 22.53 eV.", "For light polarised in the direction in which the crystal conducts best, the ε₂ of the transitions between bands is already over 1 at 0.3 eV, the lowest energy that is looked at, so no onset is given. A clear window, in which it stays under 1 just above the plasmon, is looked for only where the plasmon lies under 5 eV.", "At 633 nm, by axis, ε is −0.37 + 15i at 36° from c, 2.9 + 17i along b and 3.2 + 19i at 53° from a. Depending on the polarisation, the reflectance runs from 48 to 51%, a contrast of 2 points by the unrounded values.", "The absorption of a small sphere of it in water has no strong, clear peak between 0.5 and 5 eV, but rises to 40 μm² per μm³ by 5 eV. The sphere's plasmon needs ε₁ near −3.5 and a small ε₂.", "From 5.17 eV to 6.65 eV, ε₁ is negative for one polarisation and positive for another, and that is the widest of several such stretches. But to count as hyperbolic it has to be larger in size than ε₂ in both, and no such range is 0.05 eV wide. Within that stretch it comes nearest at 6.40 eV, where ε is −1.2 + 8.4i at 30° from a and 0.61 + 8.0i at 13° from c."]}, "run_times": {"this_property": ["r²SCAN single point with independent-particle optics (14 atoms, 405 k-points, 192 bands, k·p interpolation between the k-points): 2.5 min on 16 vCPUs (Intel Xeon)."]}}